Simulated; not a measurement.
{"formula": "CeOs2Si2", "space_group": "I4/mmm", "property": "band gap", "method": {"name": "HSE06, without phonons or spin–orbit coupling", "program": "dft", "known_error": "In our tests HSE06 closed several narrow gaps, of up to 0.3 eV, and an optical one of 0.75 eV. A zero can also be false where the real crystal has a lower symmetry."}, "notes": ["The remaining notes are on the crystal's structure and ground state.", "r²SCAN leaves the 4f electron of trivalent Ce at the Fermi level, which can make an insulator a metal. A partly filled 4f shell has several states in r²SCAN, and a calculation can end in one that is up to 0.1 eV per atom above the lowest.", "r²SCAN can give a metal moments that are too large, or that the real one lacks, and can choose the wrong order."], "caution": "Some of these results are doubtful; see the notes after them.", "structure": {"cell": {"a": 4.204, "c": 9.755}, "sites": [["Ce", "2a", 0, 0, 0], ["Os", "4d", 0, 0.5, 0.25], ["Si", "4e", 0, 0, 0.367]], "relaxed_in": "r²SCAN", "starting_structure": "a calculated one from the Materials Project"}, "values": {"band_gap_eV": 0.0}, "ground_state": {"method": "r²SCAN", "program": "dft", "energy_above_hull_meV_per_atom": 0, "band_gap_eV": 0.0, "band_gap_with_spin_orbit_eV": 0.0, "magnetic_order": "ferromagnetic"}, "notes_on_the_results": {"notes": ["Neither spin has a gap at the Fermi level in HSE06.", "HSE06's state is the lower of two that were found with the d or f orbitals filled differently, by 104 meV per atom."]}, "run_times": {"this_property": ["HSE06 single point with band energies, 2 runs (5 atoms, 243 k-points, bands at 11 k-points, spin-polarised): 4.2 to 4.9 min each on 16 vCPUs (AMD EPYC).", "PBEsol+U single point, 2 runs (5 atoms, 32 k-points, spin-polarised): 5 s each on 4 vCPUs (AMD EPYC).", "PBEsol+U search for the lowest filling of the orbitals (5 atoms, 32 k-points, spin-polarised, light settings): 6 s on 4 vCPUs (AMD EPYC).", "Together these used 2.4 vCPU-hours."]}}